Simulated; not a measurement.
{"formula": "Co3Pd5", "space_group": "P4/mmm", "property": "Raman spectrum", "method": {"name": "harmonic modes at Γ, from force constants by displacements in r²SCAN", "program": "The DFT code, with our own scripts for the modes and their symmetries", "known_error": "In our tests on 8 metals, half of 23 measured Raman lines were met within 2.1%, but three were 13 to 15% off."}, "notes": ["The lines' areas aren't calculated.", "Scattering by magnons is left out.", "The k-points can move a metal's low modes far: in our tests a denser mesh raised one by half in one metal, and made a large imaginary one real in another.", "The remaining notes are on the crystal's structure and ground state.", "r²SCAN puts the magnetic metals Cr, Fe and Co too low in energy beside many of their compounds, so one that has been made can seem unstable, most of all where that element is among its competing phases.", "r²SCAN can give a metal moments that are too large, or that the real one lacks, and can choose the wrong order."], "caution": "Some of these results are doubtful; see the notes after them.", "values": {"lines_allowed_by_symmetry": 6, "strongest_line_cm-1": null, "strongest_line_percent_of_area": null, "strongest_line_efficiency_1e-9_per_cm_per_sr": null, "total_efficiency_1e-9_per_cm_per_sr": null, "lines": [{"frequency_cm-1": 62, "symmetry": "Eg", "kinetic_energy_and_motion": "Pd 86%"}, {"frequency_cm-1": 98, "symmetry": "A1g", "kinetic_energy_and_motion": "Pd 89%"}, {"frequency_cm-1": 108, "symmetry": "Eg", "kinetic_energy_and_motion": "Pd 91%"}, {"frequency_cm-1": 163, "symmetry": "Eg", "kinetic_energy_and_motion": "Co 78%, Pd 22%"}, {"frequency_cm-1": 173, "symmetry": "A1g", "kinetic_energy_and_motion": "Pd 92%"}, {"frequency_cm-1": 245, "symmetry": "A1g", "kinetic_energy_and_motion": "Co 81%, Pd 19%"}], "optical_modes_by_where_symmetry_allows_them": {"Raman": "3A1g + 3Eg", "infrared": "4A2u + 4Eu"}}, "structure": {"cell": {"a": 2.688, "c": 15.078}, "sites": [["Co", "1a", 0, 0, 0], ["Co", "2h", 0.5, 0.5, 0.377], ["Pd", "1b", 0, 0, 0.5], ["Pd", "2g", 0, 0, 0.2583], ["Pd", "2h", 0.5, 0.5, 0.1193]], "relaxed_in": "r²SCAN", "starting_structure": "a calculated one from the Alexandria database"}, "ground_state": {"method": "r²SCAN", "program": "dft", "energy_above_hull_meV_per_atom": 23, "magnetic_order": "ferromagnetic"}, "notes_on_the_results": {"notes": ["In r²SCAN the crystal has no gap, so any laser would be in resonance.", "Its harmonic spectrum, by frozen waves, isn't settled, since shifts of the atoms by about 0.003 Å changed the energy or the moments by more than harmonic forces allow. So its stability isn't known, and the same may have spoilt the numbers here."]}, "run_times": {"this_property": ["r²SCAN finite-difference Γ-point phonons with their ground state (8 atoms, 784 k-points, spin-polarised): 9.2 min on 16 vCPUs (AMD EPYC)."]}}